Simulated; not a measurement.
{"formula": "Ni5Cu4", "space_group": "I4/mmm", "property": "Bader charges", "method": {"name": "r²SCAN, with Bader's analysis of the density", "program": "our DFT code", "known_error": "In our tests on over 100 crystals, our DFT code's and VASP's mean charges of an element differed by 0.01 e in the median, and by about 0.3 e at most, in perchlorates, where our DFT code's match a calculation with all the electrons."}, "notes": ["A Bader charge is not an oxidation state: in a salt it's usually smaller, and in an alloy it also counts how the atoms share the space.", "Our own script averages the atoms' charges, and gives any maximum of the density on a bond between two like atoms of a non-metal or metalloid to those atoms.", "Electrons between the atoms, as in an electride, count as an atom's unless the density has a maximum there.", "The remaining notes are on the crystal's structure and ground state.", "r²SCAN can give a metal moments that are too large, or that the real one lacks, and can choose the wrong order."], "caution": "The crystal's structure or ground state is in some doubt; see the notes after the results.", "structure": {"cell": {"a": 7.454, "c": 3.518}, "sites": [["Ni", "2a", 0, 0, 0], ["Ni", "8h", 0.3355, 0.3355, 0], ["Cu", "8i", 0.331, 0, 0]], "relaxed_in": "r²SCAN", "starting_structure": "a calculated one from the Alexandria database"}, "values": {"mean_charges_e": {"Ni": -0.02, "Cu": 0.03}, "mean_basin_volumes_Å3": {"Ni": 10.9, "Cu": 10.8}}, "ground_state": {"method": "r²SCAN", "program": "our DFT code", "energy_above_hull_meV_per_atom": 58, "magnetic_order": "ferromagnetic", "kind_of_order_is_decided_in_this_method": false}, "notes_on_the_results": {"notes": ["The remaining notes are on the crystal's structure and ground state.", "The magnetic order is undecided, since the lowest states are too close to rank with confidence."]}, "run_times": {"this_property": ["Our DFT code, r²SCAN single point with Bader charges (9 atoms, 1,280 k-points, spin-polarised): 38 s on 16 vCPUs (AMD EPYC)."]}}